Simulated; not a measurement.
{"material": "amorphous Ge₁₃Se₅₅Te₃₂", "nominal_atomic_percent": {"Ge": 13.0, "Se": 55.0, "Te": 32.0}, "how_its_cells_were_made": "A learned potential (a NEP) cooled 6 melts of about 100 atoms (starting temperature 1200 K) at 0.7 K/ps, under 0.3 GPa, and another, PET-MAD, annealed them. VASP, in r²SCAN+rVV10 without spin, then relaxed each glass's atoms and volume at 0 K. The melts were cooled under a load, which was chosen to bring six trial glasses near their measured densities. So fast a quench leaves more disorder than a real glass has, and the composition may really crystallise or unmix.", "cell": "Number 6 of 6. One cell's values scatter about the glass's.", "atoms_in_the_cell": {"Ge": 13, "Se": 55, "Te": 32}, "structure": {"method": "A learned potential's quench, last relaxed in r²SCAN+rVV10 by our DFT code.", "cubic_cell_side_angstrom": 14.797, "positions_angstrom": {"Ge": [[3.53, 12.75, 3.26], [2.09, 7.09, 12.41], [8.89, 1.79, 10.53], [4.98, 13.71, 6.38], [12.98, 12.61, 10.53], [14.63, 3.13, 6.68], [9.64, 3.43, 7.99], [5.8, 0.97, 12.23], [5.26, 8.48, 12.82], [11.02, 10.13, 5.02], [0.38, 0.2, 8.85], [7.01, 6.49, 0.49], [3.2, 1.88, 7.4]], "Se": [[0.1, 13.98, 11.01], [3.81, 14.56, 12.02], [9.44, 2.61, 2.12], [11.86, 7.03, 11.22], [5.42, 9.7, 10.83], [7.46, 12.23, 1.17], [11.24, 13.39, 11.9], [10.42, 1.31, 8.8], [13.33, 3.82, 12.48], [8.69, 6.77, 2.13], [13.42, 10.31, 11.06], [4.51, 9.93, 6.57], [3.74, 9.37, 14.44], [8.57, 2.81, 5.97], [14.7, 5.53, 6.88], [1.91, 9.42, 12.96], [2.72, 0.01, 8.76], [8.94, 10.29, 3.88], [1.69, 2.13, 5.6], [11.62, 1.54, 1.28], [5.36, 12.69, 8.51], [14.33, 2.39, 8.97], [5.29, 1.3, 6.48], [0.88, 6.77, 10.4], [8.34, 13.82, 6.68], [3.81, 9.22, 4.42], [0.82, 1.96, 14.12], [10.04, 1.83, 12.71], [3.23, 3.92, 8.69], [11.12, 14.03, 1.62], [6.86, 0.93, 14.38], [6.54, 8.8, 7.07], [10.42, 10.24, 7.28], [11.44, 4.92, 7.86], [8.08, 3.9, 9.75], [7.23, 0.13, 10.52], [6.67, 5.98, 4.68], [6.82, 13.14, 4.95], [1.56, 12.37, 1.94], [9.64, 10.06, 10.78], [7.25, 8.54, 14.09], [7.86, 4.67, 14.01], [4.85, 10.75, 2.95], [2.88, 12.95, 5.54], [1.33, 5.7, 14.18], [4.82, 6.25, 1.41], [14.32, 9.45, 6.89], [12.6, 11.78, 4.27], [4.36, 6.39, 12.18], [4.16, 2.89, 0.44], [12.27, 13.16, 8.32], [11.99, 7.96, 4.61], [4.77, 14.61, 2.57], [14.31, 13.51, 7.22], [5.31, 3.29, 11.95]], "Te": [[8.34, 13.68, 14.05], [6.05, 6.88, 8.62], [2.8, 0.85, 1.01], [11.01, 4.61, 12.02], [10.19, 5.58, 14.73], [1.1, 10.5, 8.63], [5.13, 4.05, 2.62], [10.48, 7.35, 7.32], [0.05, 14.32, 2.66], [2.47, 8.17, 8.99], [11.66, 8.2, 2.02], [2.11, 6.03, 5.72], [7.79, 11.74, 8.01], [2.94, 3.15, 11.09], [4.42, 12.55, 13.48], [0.33, 4.21, 2.31], [9.62, 10.72, 1.47], [5.6, 4.91, 6.66], [12.65, 4.39, 3.51], [9.65, 7.43, 10.07], [0.03, 10.51, 4.67], [12.74, 2.2, 5.12], [10.35, 14.1, 4.04], [1.23, 6.64, 3.22], [13.75, 6.53, 13.98], [13.9, 8.97, 0.57], [8.99, 4.7, 4.33], [13.92, 0.23, 14.79], [8.13, 0.72, 3.11], [12.41, 1.03, 11.98], [6.61, 11.64, 12.12], [11.36, 10.05, 12.58]]}}, "density": {"method": "The volume that VASP's r²SCAN+rVV10 gave after the learned potential's quench.", "known_error": "It was about 4% under the measured density in 32 chalcogenide glasses and films.", "g_per_cm3": 4.8}, "thermal_conductivity": {"method": "Calculated by the harmonic theory of Allen and Feldman, in r²SCAN+rVV10 without spin, by our plane-wave PAW DFT code. That relaxed the cell's atoms again at its volume, to 0.003 eV/Å, and found its force constants by perturbation theory, at 300 eV and Γ. They were interpolated to 4×4×4 wavevectors. The long-ranged forces of the Born charges are left out in this cell, where the filled and empty levels at that k-point, which may be a defect's, lie within 0.5 eV, and the levels there are smeared by 0.05 eV. A mode's diffusivity sums its couplings to the others by the heat flux, and we gave that sum's delta function a Gaussian's standard deviation of 0.32 meV, which is four spacings of the lower half of the modes. The modes have Bose–Einstein statistics, and the structure is frozen at every temperature. Anharmonicity, the long free paths of sound waves, any electrons' heat and a film's interfaces are left out.", "known_error": "It usually reads low, and it failed its check on changes. For about 35 chalcogenide glasses and films at room temperature, it gave a median of about 0.75 of the measured value, and 0.6 to 1.15 for eight in ten. Most bulk selenides read about 0.7, as did Ge₂Sb₂Te₅, the best-measured film, while one laboratory's films and two Te-rich glasses mostly read high. It followed the changes among bulk Ge–Ga–Se glasses, but among like tellurides it did worse than assuming none. Other temperatures are unchecked, and many such glasses soften or crystallise below 600 K.", "cautions": ["Some of these results are doubtful; see the notes after them."], "at_300_k_w_per_m_k": 0.126, "along_x_y_and_z_at_300_k_w_per_m_k": [0.125, 0.134, 0.118], "by_temperature_w_per_m_k": {"100 K": 0.118, "150 K": 0.123, "200 K": 0.124, "250 K": 0.125, "300 K": 0.126, "400 K": 0.126, "500 K": 0.126, "600 K": 0.126}, "notes_on_the_results": {"cautions": ["In this cell, some interpolated modes away from Γ are imaginary, and are left out."]}}, "run_times": ["r²SCAN+rVV10 relaxation, perturbation theory and Allen–Feldman sums in our DFT code (100 atoms): 2,938 s on 16 vCPUs (AMD EPYC)."]}